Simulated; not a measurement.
{"material": "amorphous Ag₁₅Se₈₅", "family": "selector and phase-change alloys", "design": {"base": "Se", "second": "Ag", "second_percent": 15, "third": null, "third_percent": 0, "fourth": null, "fourth_percent": 0}, "nominal_atomic_percent": {"Ag": 15.0, "Se": 85.0}, "method": "One cell of this glass, which learned potentials quenched from the melt and DFT then relaxed. One cell's values scatter about the glass's. The melts were cooled under a load, which was chosen to bring six trial glasses near their measured densities. So fast a quench leaves more disorder than a real glass has, and the composition may really crystallise or unmix. VASP then calculated the cells in r²SCAN+rVV10 at one k-point, without spin. A cell counts as relaxed if no force is over 0.15 eV/Å. A learned potential proposes how the ions follow a strain or a field, and directions in which it slides are pinned. That can leave one cell's modulus a fifth too high. The moduli are Voigt's averages, an upper bound. Neighbours are counted within 0.4 Å of the sum of their covalent radii but not across four-membered rings, and their means are over the atoms. The mean bond length averages each kind of bond's median. The formation energy is from the elements' crystals and molecules, whose runs had their own cutoff and k-meshes, with no correction. The electrons' responses are plain r²SCAN's. The spectrum is of independent electrons on a finer mesh, with the empty bands raised by HSE06's shift. Tauc's line is fitted where α is 100,000 to 400,000 per cm. The index is at 1550 nm, from that spectrum alone. The index leaves out the defects' absorption, below the Tauc gap or under 0.25 eV in r²SCAN. A nearly gapless cell's index can be a fifth from the others'.", "check_against_measurements": {"summary": "Against measurements on chalcogenide films and glasses, this method's mean error, and its root-mean-square error in a change, were: density 3% low and 4% (32 cases, and 1 with no value); Young's modulus 14% low and 20% (32 cases); index 7% high and 11% (18 cases); dielectric constant κ 4% high and 24% (8 cases, and 2 with no value); Tauc gap 22% low and 29% (27 cases). Over amorphous materials of all sorts, they were 1% high and 2% for 50 bond lengths, and 1% high and 13% for 53 coordination numbers. Between like materials the Tauc gap did no better than predicting no change. There were too few cases to judge dielectric constant κ. No formation energy or thermal conductivity was compared.", "properties": {"density": {"bar": "met", "least_change_taken_as_resolved": "10%"}, "Young's modulus": {"bar": "missed, with an error in a change of 20%, against a bar of 13% and 44% for predicting no change", "least_change_taken_as_resolved": "22%"}, "refractive index": {"bar": "missed, with an error in a change of 11%, against a bar of 3.5% and 22% for predicting no change", "least_change_taken_as_resolved": "13%"}, "mean bond length": {"bar": "missed, with an error in a change of 2.7% among films, against a bar of 2% and 22% for predicting no change", "least_change_taken_as_resolved": "4%"}, "mean coordination number": {"bar": "missed, with an error in a change of 13% (15% among films), against a bar of 10% and 69% for predicting no change", "least_change_taken_as_resolved": "17%"}}, "failed": {"Tauc gap, between like materials": "an error in a change of 29%, against a bar of 9% and 24% for predicting no change"}}, "atoms_in_the_cell": {"Ag": 14, "Se": 83}, "density_g_per_cm3": 5.104, "youngs_modulus_gpa": 20.411, "mean_coordination": 2.825, "mean_bond_length_angstrom": 2.535, "formation_energy_ev_per_atom": 0.083, "bulk_modulus_gpa": 19.471, "shear_modulus_gpa": 7.701, "failures": [], "structure_from_the_learned_potential": {"cubic_cell_side_angstrom": 13.676, "positions_angstrom": {"Ag": [[4.619, 12.646, 12.562], [10.557, 8.976, 2.318], [7.229, 4.103, 13.044], [10.418, 6.474, 4.044], [3.677, 7.674, 0.921], [9.866, 2.276, 8.798], [2.127, 6.984, 11.579], [6.414, 10.49, 2.391], [2.208, 5.182, 5.913], [13.162, 4.908, 6.842], [13.626, 2.345, 0.345], [0.771, 8.888, 3.821], [7.061, 9.992, 10.07], [0.091, 8.75, 8.453]], "Se": [[7.004, 7.489, 13.434], [1.636, 6.13, 0.312], [4.708, 0.292, 2.666], [3.538, 3.362, 8.866], [3.496, 10.944, 8.773], [4.068, 7.396, 8.315], [7.45, 1.812, 9.742], [2.172, 11.699, 1.499], [12.319, 8.02, 10.994], [1.19, 4.988, 10.242], [2.393, 11.788, 5.305], [8.954, 10.873, 1.452], [12.435, 2.583, 9.676], [12.598, 4.345, 1.994], [5.074, 2.619, 7.2], [10.2, 2.795, 6.183], [9.164, 13.102, 5.859], [1.026, 2.819, 6.342], [0.677, 12.449, 13.446], [8.444, 1.511, 1.673], [13.206, 9.895, 12.293], [0.748, 0.368, 3.537], [4.811, 4.235, 10.604], [12.087, 11.826, 4.498], [12.032, 0.558, 1.348], [1.929, 2.66, 12.422], [1.439, 10.555, 9.757], [1.188, 6.345, 8.287], [12.578, 10.485, 2.674], [6.137, 8.571, 7.885], [13.327, 2.177, 4.551], [6.038, 11.344, 6.189], [1.831, 9.404, 1.514], [6.501, 13.423, 9.157], [2.042, 1.265, 1.842], [3.682, 3.297, 3.809], [10.506, 9.143, 10.03], [2.153, 13.272, 11.876], [8.127, 11.848, 8.554], [11.694, 8.108, 7.01], [2.942, 4.195, 0.213], [10.569, 13.168, 9.855], [12.372, 4.265, 11.366], [10.053, 0.72, 0.15], [6.016, 12.767, 1.217], [10.427, 13.356, 3.784], [3.296, 13.388, 8.42], [4.615, 6.928, 3.32], [4.403, 10.629, 4.653], [9.928, 6.719, 1.182], [9.62, 5.331, 9.183], [5.573, 9.321, 13.666], [5.325, 5.76, 13.384], [9.094, 5.626, 11.585], [1.201, 0.227, 9.158], [0.641, 5.409, 3.221], [11.975, 12.032, 8.276], [7.276, 1.626, 12.18], [4.952, 1.555, 12.35], [2.882, 7.473, 4.81], [6.928, 13.41, 5.299], [9.13, 8.799, 4.558], [5.456, 2.561, 2.431], [10.139, 3.615, 12.204], [0.874, 10.207, 6.123], [10.626, 5.087, 6.524], [4.851, 4.334, 5.599], [9.283, 11.507, 12.943], [6.478, 8.346, 3.829], [13.198, 0.149, 7.383], [4.579, 6.708, 10.527], [12.265, 0.643, 11.065], [10.275, 9.826, 6.306], [4.894, 10.241, 11.52], [9.065, 3.864, 1.432], [13.004, 6.809, 4.655], [8.255, 4.699, 3.624], [7.47, 5.132, 8.298], [1.852, 9.533, 11.986], [8.051, 2.932, 5.082], [8.969, 9.329, 11.784], [7.382, 6.887, 6.776], [12.089, 6.132, 0.49]]}}, "structure_relaxed_by_dft": {"cubic_cell_side_angstrom": 13.793, "positions_angstrom": {"Ag": [[4.972, 12.507, 12.453], [11.163, 8.855, 2.544], [6.939, 3.756, 0.132], [10.284, 6.534, 4.279], [3.401, 7.315, 0.573], [10.501, 2.706, 8.876], [1.851, 6.887, 11.647], [6.492, 10.589, 2.508], [2.036, 5.184, 5.747], [13.092, 4.316, 7.704], [13.602, 2.169, 13.783], [1.137, 9.283, 3.963], [6.84, 10.913, 10.424], [0.462, 8.786, 6.845]], "Se": [[6.975, 7.46, 13.387], [1.616, 5.373, 13.786], [4.637, 0.206, 2.196], [3.412, 3.411, 8.876], [3.514, 10.957, 8.654], [4.292, 7.552, 8.291], [8.062, 2.155, 9.943], [2.685, 11.144, 1.277], [11.94, 8.145, 11.607], [0.394, 5.695, 9.648], [3.134, 12.304, 5.07], [8.999, 10.483, 1.634], [12.718, 2.46, 10.274], [12.643, 4.431, 2.547], [4.965, 2.812, 7.186], [10.363, 2.88, 6.206], [9.333, 13.496, 5.803], [1.059, 2.843, 6.468], [0.917, 12.469, 0.326], [8.5, 1.543, 2.084], [13.161, 10.037, 12.348], [0.742, 0.637, 3.522], [4.714, 4.405, 10.506], [12.377, 12.029, 4.52], [12.081, 0.989, 1.693], [1.957, 1.957, 12.162], [1.411, 10.25, 9.171], [1.602, 6.676, 7.894], [12.801, 10.805, 2.615], [6.479, 8.631, 8.092], [13.306, 2.2, 4.821], [6.411, 11.403, 6.313], [1.724, 9.041, 1.44], [6.854, 0.607, 8.774], [1.665, 1.882, 1.804], [3.673, 3.301, 3.622], [10.343, 9.21, 10.29], [2.153, 13.271, 12.309], [8.027, 12.327, 8.722], [11.727, 8.404, 7.513], [3.126, 3.622, 13.528], [10.534, 13.276, 10.16], [12.412, 3.963, 12.17], [10.075, 0.795, 0.499], [6.273, 12.755, 1.152], [10.386, 13.129, 3.714], [3.214, 13.444, 8.627], [4.638, 7.008, 3.257], [4.79, 10.665, 4.676], [10.049, 6.802, 1.362], [9.871, 5.474, 9.217], [5.474, 9.216, 13.737], [5.359, 5.713, 13.473], [9.35, 5.78, 11.572], [1.116, 13.736, 9.413], [0.536, 5.829, 3.452], [11.895, 12.075, 8.6], [7.411, 1.65, 12.361], [5.18, 1.22, 12.039], [3.005, 7.559, 4.853], [7.076, 13.445, 5.216], [9.341, 9.014, 4.65], [5.588, 2.458, 2.457], [10.034, 3.743, 12.448], [1.167, 11.143, 5.768], [10.993, 5.14, 6.431], [4.707, 4.415, 5.487], [9.17, 11.489, 13.36], [6.618, 8.247, 3.642], [13.138, 0.014, 7.667], [4.346, 6.81, 10.534], [12.247, 0.406, 11.492], [10.479, 9.996, 6.419], [4.757, 10.097, 11.609], [9.056, 3.938, 1.769], [12.974, 7.489, 4.434], [8.136, 4.815, 3.883], [7.689, 5.194, 8.333], [1.531, 9.588, 11.578], [8.064, 3.063, 5.331], [8.663, 9.608, 11.93], [7.593, 6.973, 6.845], [12.16, 5.962, 0.783]]}}, "run_times": ["melt and quench on the learned potential PET-MAD-S 1.6 (with VASP's single points, to correct its pressure), 6 runs (97 to 104 atoms): 6,619 to 7,020 s each on 4 vCPUs (AMD EPYC).", "r²SCAN+rVV10 relaxation in VASP, 6 runs (97 to 104 atoms): 776 to 2,583 s each on 16 vCPUs (AMD EPYC, Intel Xeon).", "a step, with no result, 4 runs: 111 to 139 s each on 16 vCPUs (AMD EPYC).", "r²SCAN+rVV10 elastic constants in VASP, 6 runs (97 to 104 atoms): 1,162 to 2,350 s each on 16 vCPUs (AMD EPYC, Intel Xeon).", "HSE06 levels in VASP, 4 runs (97 to 104 atoms): 188 to 428 s each on 16 vCPUs (AMD EPYC, Intel Xeon).", "r²SCAN optical spectrum in VASP, 4 runs (97 to 104 atoms): 511 to 960 s each on 16 vCPUs (AMD EPYC, Intel Xeon)."]}